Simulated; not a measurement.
{"formula": "Tl3RuBr7", "space_group": "P1", "property": "relaxed structure and formation energy", "method": {"name": "r²SCAN+rVV10", "program": "our DFT code"}, "notes": ["DFT took every step of the relaxation. No distortion of lower symmetry was looked for, except any that an order of spins or orbitals brings, so the crystal may be unstable against one.", "The values with spin–orbit coupling rest on a further run, with no atom moved and the spins started along c. All the others leave it out. In our tests on six compounds, our DFT code and VASP differed by 0.01 eV per atom on average in the coupling's effect on the formation energy.", "The hull is built from a list of measured and predicted phases of these elements, in the same method. Most of those were relaxed by a learned potential and then loosely by DFT, which in a few left the potential's cell as it was.", "In our tests the cohesive energies of 22 transition metals missed by 0.4 eV per atom on average, and a compound carries its elements' errors in proportion.", "Without spin–orbit coupling, which lowers free atoms of Tl, Pb, Bi and Po, the cohesive energy is too high.", "A label such as Tl1 counts that element's sites, in the structure's order.", "The formation energy is relative to hcp Tl, hcp Ru and solid Br₂.", "Our list of phases has no other structure of this formula, so none was compared.", "Its gap is called direct or indirect in the zone of the magnetic cell, which is twice as large as the crystal's primitive cell and folds its bands.", "Without a U, the gap in r²SCAN+rVV10 of a compound with moments on an open d shell can be several times too narrow.", "The magnetic orders were compared without spin–orbit coupling, which is strong on Ru, and can change which is lowest.", "r²SCAN+rVV10 can choose the wrong magnetic order, or give one to a crystal that really has none."], "caution": "Some of these results are doubtful; see the notes after them.", "structure": {"cell": {"a": 6.113, "b": 7.085, "c": 8.24, "alpha": 78.08, "beta": 72.61, "gamma": 78.26}, "sites": [["Tl", "1a", 0, 0, 0], ["Tl", "1a", 0.0681, 0.8644, 0.552], ["Tl", "1a", 0.5278, 0.4087, 0.7702], ["Ru", "1a", 0.0347, 0.437, 0.2748], ["Br", "1a", 0.1002, 0.3541, 0.573], ["Br", "1a", 0.3228, 0.1478, 0.181], ["Br", "1a", 0.3391, 0.6377, 0.1753], ["Br", "1a", 0.5446, 0.9459, 0.7792], ["Br", "1a", 0.73, 0.2355, 0.3722], ["Br", "1a", 0.7447, 0.7257, 0.3707], ["Br", "1a", 0.9662, 0.5172, 0.9783]], "relaxed_in": "r²SCAN+rVV10", "before_relaxation": {"source": "a calculated one from the Alexandria database", "space_group": "Cm", "cell": {"a": 11.352, "b": 9.808, "c": 8.259, "beta": 119.63}, "sites": [["Tl", "2a", 0, 0, 0], ["Tl", "4b", 0.009, 0.2925, 0.5357], ["Ru", "2a", 0.4949, 0, 0.0235], ["Br", "2a", 0.3361, 0, 0.153], ["Br", "2a", 0.6592, 0, 0.9005], ["Br", "2a", 0.9731, 0, 0.6124], ["Br", "4b", 0.1314, 0.3148, 0.2472], ["Br", "4b", 0.3571, 0.1813, 0.7893]]}}, "values": {"formation_energy_eV_per_atom": -0.679, "energy_above_hull_meV_per_atom": 48, "cohesive_energy_eV_per_atom": 2.87, "band_gap_eV": 0.18, "gap_is_direct": false, "least_direct_gap_eV": 0.43, "density_g_per_cm3": 6.42, "volume_Å3_per_atom": 29.94, "magnetic_order": "antiferromagnetic", "kind_of_order_is_decided_in_this_method": true, "net_moment_μB_per_formula_unit": 0.0, "formation_energy_with_spin_orbit_eV_per_atom": -0.632, "band_gap_with_spin_orbit_eV": 0.16, "dimensions_of_bonding": 3, "is_polar": true, "nearest_neighbours_Å": {"Ru–Br": 2.42, "Tl–Br": 3.19}, "neighbours": {"Tl1 and Tl3": "10 Br at 3.23 to 3.96 Å", "Tl2": "8 Br at 3.19 to 3.81 Å [1 more Br at 3.95 Å]", "Ru": "6 Br at 2.42 to 2.54 Å [RuBr₆ octahedron]", "Br1 and Br7": "1 Ru at 2.53 to 2.54 Å and 5 Tl at 3.36 to 3.85 Å", "Br2, Br3, Br5 and Br6": "1 Ru at 2.42 to 2.51 Å and 3 Tl at 3.20 to 3.78 Å", "Br4": "5 Tl (3 at 3.19 to 3.27 and 2 at 3.84 to 3.87 Å)"}, "shortest_distances_of_other_pairs_Å": {"Tl–Tl": 3.89}, "lowest_mixture_of_other_formulas": [{"formula": "Tl2RuBr6", "space_group": "P2_1/c", "share_of_atoms": 0.818, "formation_energy_eV_per_atom": -0.677, "structure_is_from": "Alexandria"}, {"formula": "TlBr", "space_group": "Pm-3m", "share_of_atoms": 0.182, "formation_energy_eV_per_atom": -0.954, "structure_is_from": "the Materials Project"}], "energy_above_that_mixture_meV_per_atom": 48}, "notes_on_the_results": {"notes": ["The crystal's relaxation began in space group Cm with 11 atoms in the primitive cell, and didn't keep that symmetry.", "Through its 10 Br, Tl1 shares faces with 5 Tl and 2 Ru, edges with 4 Tl, and corners with 6 Tl and 2 Ru. Through its 8 Br, Tl2 shares faces with 4 Tl and 2 Ru, edges with 2 Tl, and corners with 7 Tl and 1 Ru. Through its 10 Br, Tl3 shares faces with 5 Tl and 2 Ru, edges with 4 Tl, and corners with 7 Tl and 2 Ru. Through its 6 Br, Ru shares faces with 6 Tl, and corners with 5 Tl.", "Started from a learned potential's guess instead, DFT relaxes the crystal into another form, which isn't clearly lower.", "Spin–orbit coupling changes the gap by at most a third, and on average narrows the direct gaps by under a third of the least one, so the bands are taken not to be inverted by it."], "on_the_method": {"known_error": "On compounds with a large volume per atom in our tests, it missed measured formation enthalpies by 0.06 eV per atom and volumes by 1.7% on average. Its competing phases and elements may have used any of our builds. Put on one zero, their energies agreed within 0.13 meV per atom in nine of ten, but about one magnetic run in fifty ended in another state."}}, "run_times": {"relaxation_and_ground_state": ["The learned potential PET-MAD, first guess at the structure, which DFT may not use (11 atoms): 16 s on 4 vCPUs (Intel Xeon).", "Our DFT code, r²SCAN+rVV10 single point, 4 runs (11 atoms): from 16 s (60 k-points, light settings) to 41 s (24 k-points, spin-polarised) on 4 vCPUs (Intel Xeon), summing to 1.8 min.", "Our DFT code, r²SCAN+rVV10 single point, 36 runs (spin-polarised, light settings): from 9 s (11 atoms, 60 k-points) to 43 s (22 atoms, 32 k-points) on 16 vCPUs (Intel Xeon), summing to 14 min.", "Our DFT code, r²SCAN+rVV10 relaxation, 28 runs: from 18 s (11 atoms, 45 k-points, spin-polarised, 2 steps) to 17 min (22 atoms, 75 k-points, spin-polarised, 25 steps) on 16 vCPUs (Intel Xeon), summing to 62 min.", "Our DFT code, r²SCAN+rVV10 single point with band energies, 4 runs (22 atoms, spin-polarised): from 38 s (24 k-points, bands at 13 k-points) to 4.4 min (144 k-points, bands at 155 k-points) on 16 vCPUs (Intel Xeon), summing to 13 min.", "Our DFT code, r²SCAN+rVV10+SOC single point with band energies, 2 runs (22 atoms, 24 k-points): 3.6 min (bands at 13 k-points) and 3.7 min (with a search for the band edges over many further k-points) on 16 vCPUs (Intel Xeon).", "Together these used 26 vCPU-hours."]}}